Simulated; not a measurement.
{"formula": "Sr3ZnPtO6", "space_group": "R-3c", "property": "Seebeck coefficient against doping and temperature", "of": {"carriers": "electrons"}, "method": {"name": "Boltzmann equation at a constant relaxation time, on r²SCAN's bands with spin–orbit coupling", "program": "The DFT code and BoltzTraP2 26.3.1"}, "notes": ["BoltzTraP2 interpolated the bands from 105 k-points that symmetry leaves distinct, and misses further points near the edges by about 1 meV.", "Each mass is that of one parabolic band with as many electrons and the same conductivity or Seebeck coefficient.", "The values without an axis are for grains of all orientations side by side.", "While one sign of carrier conducts, the coefficient depends on how the relaxation time changes with energy, and not on its length. The second set of values has scattering in proportion to the density of states, which in doped crystals missed measurements by more, nearly always falling short, and sometimes had the wrong sign.", "Doping only moves the Fermi level in the static crystal's bands, which is crude at 10²¹ per cm³. Phonon drag and polarons are left out, and whether the crystal can be so doped or so heated isn't calculated.", "The remaining notes are on the crystal's structure and ground state.", "In our tests on compounds of Rh, Ir, Pd, Pt or Au with oxygen or a halogen, the gap in r²SCAN was typically 30 to 50% narrower than HSE06's, which may itself be too wide."], "caution": "Some of these results are doubtful; see the notes after them.", "values": {"net_doping_per_cm3": [1e+18, 1e+19, 1e+20, 1e+21], "seebeck_coefficient_microvolt_per_K": {"300 K": [-819, -621, -423, -228], "600 K": [-872, -673, -475, -276], "900 K": [-889, -691, -493, -293]}, "seebeck_coefficient_with_scattering_by_density_of_states_microvolt_per_K": {"300 K": [-787, -589, -392, -209], "600 K": [-894, -698, -501, -307], "900 K": [-1006, -810, -612, -419]}, "seebeck_coefficient_by_axis_microvolt_per_K": {"a": {"300 K": [-826, -628, -429, -232], "600 K": [-873, -675, -476, -277], "900 K": [-890, -691, -493, -293]}, "c": {"300 K": [-810, -612, -414, -222], "600 K": [-870, -672, -473, -275], "900 K": [-889, -691, -492, -293]}}, "conductivity_over_relaxation_time_1e18_per_ohm_m_s": {"300 K": [0.0031, 0.031, 0.31, 3.0], "600 K": [0.0025, 0.025, 0.25, 2.5], "900 K": [0.0022, 0.022, 0.22, 2.2]}, "conductivity_over_relaxation_time_by_axis_1e18_per_ohm_m_s": {"a": {"300 K": [0.0026, 0.026, 0.26, 2.6], "600 K": [0.0022, 0.022, 0.22, 2.2], "900 K": [0.0019, 0.019, 0.19, 1.9]}, "c": {"300 K": [0.004, 0.04, 0.4, 3.8], "600 K": [0.0032, 0.032, 0.32, 3.1], "900 K": [0.0027, 0.027, 0.27, 2.7]}}, "fermi_level_above_the_conduction_band_bottom_eV": {"300 K": [-0.19, -0.13, -0.07, 0.0], "600 K": [-0.42, -0.31, -0.19, -0.06], "900 K": [-0.67, -0.49, -0.31, -0.13]}, "conductivity_mass_in_electron_masses": {"300 K": [9.1, 9.1, 9.1, 9.5], "600 K": [11, 11, 11, 11], "900 K": [13, 13, 13, 13]}, "seebeck_mass_in_electron_masses": {"300 K": [12, 12, 12, 12], "600 K": [9.3, 9.4, 9.3, 9.0], "900 K": [7.2, 7.2, 7.1, 6.9]}, "highest_power_factor_over_relaxation_time_1e10_W_per_m_K2_s": {"300 K": 15, "600 K": 19, "900 K": 18}, "doping_at_that_power_factor_per_cm3": {"300 K": 1e+21, "600 K": 1e+21, "900 K": 1e+21}, "seebeck_coefficient_at_that_power_factor_microvolt_per_K": {"300 K": -228, "600 K": -276, "900 K": -293}, "gap_of_these_bands_eV": 3.02}, "structure": {"cell": {"a": 9.602, "c": 11.245}, "sites": [["Sr", "18e", 0.3644, 0, 0.25], ["Zn", "6a", 0, 0, 0.25], ["Pt", "6b", 0, 0, 0], ["O", "36f", 0.0202, 0.1727, 0.3861]], "relaxed_in": "r²SCAN", "starting_structure": "a measured one from the Crystallography Open Database"}, "ground_state": {"method": "r²SCAN", "program": "dft", "energy_above_hull_meV_per_atom": 0, "magnetic_order": "none"}, "notes_on_the_results": {"notes": ["The electrons are so heavy that they may hop rather than move in bands, which the calculation assumes.", "The bands have a gap of 3.02 eV, against a gap of 3.09 eV without spin–orbit coupling.", "Within 0.3 eV of their bottom, the conduction bands have minima at Γ (one valley), at Γ (one valley, 0.05 eV higher), at Γ (one valley, 0.14 eV higher) and at Γ (one valley, 0.18 eV higher).", "The highest power factor is sought among the dopings of 10¹⁷ to 10²¹ per cm³ that give the coefficient the carriers' own sign, and leave the Fermi level within 0.5 eV of the gap. At 300, 600 and 900 K it is still rising at one of those limits."], "on_the_method": {"known_error": "In our only tests with gaps over 1 eV in r²SCAN, on three oxides and TiCoSb, whose gaps reach 2.2 eV, it fell short of all 14 measured coefficients, typically by a third."}}, "run_times": {"this_property": ["r²SCAN+SOC single point with band energies, 3 runs (22 atoms, 32 k-points): from 16 s (bands at 3 k-points) to 64 s (bands at 111 k-points) on 16 vCPUs (AMD EPYC), summing to 1.9 min.", "BoltzTraP2, band interpolation and Boltzmann transport (22 atoms, 13 bands, 105 irreducible k-points): 5 s on 4 vCPUs (AMD EPYC).", "BoltzTraP2, band interpolation and search for valleys (22 atoms, 13 bands, 105 irreducible k-points): 3 s on 4 vCPUs (AMD EPYC).", "Together these used 31 vCPU-minutes."]}}